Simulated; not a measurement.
{"formula": "Ba4Si3Br2", "space_group": "P2_1/c", "property": "surface energy and band edges", "of": {"face": "(1 0 -1)", "termination": "Ba, with Ba at 0.73 Å and Br at 1.22 Å beneath it as cut"}, "method": {"name": "r²SCAN+rVV10 on a slab, with HSE06 for the band edges that are marked so", "program": "dft", "known_error": "In our tests on ten faces, ionisation energies were on average 0.4 eV off in HSE06 and 0.8 in r²SCAN, and up to 1.1 and 1.7 too low (MgO), and seven faces' affinities 0.3 and 0.4 eV off on average, and up to 0.9 and 1.2; the surface energy is untested."}, "notes": ["The cut isn't flat, but goes round some atoms.", "The slab is bare and stoichiometric. A learned potential (PET-OMat) chose its cut and starting positions, from which r²SCAN+rVV10 relaxed it, with its middle held. A reconstruction may have been missed."], "caution": "The crystal's structure or ground state is in some doubt; see the notes after the results.", "structure": {"cell": {"a": 15.03, "b": 8.83, "c": 8.817, "beta": 101.93}, "sites": [["Ba", "4e", 0.044, 0.2114, 0.0215], ["Ba", "4e", 0.1478, 0.558, 0.8734], ["Ba", "4e", 0.332, 0.6634, 0.2654], ["Ba", "4e", 0.3504, 0.1768, 0.1195], ["Si", "4e", 0.0884, 0.5631, 0.2409], ["Si", "4e", 0.1868, 0.5678, 0.4933], ["Si", "4e", 0.1999, 0.1321, 0.8042], ["Br", "4e", 0.3676, 0.9939, 0.4488], ["Br", "4e", 0.4925, 0.6394, 0.6335]], "relaxed_in": "r²SCAN+rVV10", "starting_structure": "a measured one from the Crystallography Open Database", "slab": {"atoms": 108, "thickness_A": 24.7, "surface_cell": {"a": 8.83, "b": 15.78, "gamma": 90.0}}}, "values": {"surface_energy_J_per_m2": 0.62, "ionisation_energy_eV": 1.92, "electron_affinity_eV": 1.48, "ionisation_energy_hse06_eV": 2.02, "electron_affinity_hse06_eV": 1.32, "gap_at_face_eV": 0.44, "tensile_surface_stress_averaged_over_directions_N_per_m": 0.3, "outer_atoms_move_out_from_slab_middle_A": {"Ba": -0.21}}, "ground_state": {"method": "r²SCAN+rVV10", "program": "dft", "energy_above_hull_meV_per_atom": 0, "magnetic_order": "none"}, "notes_on_the_results": {"notes": ["The cut breaks 11.5 Ba–Si (3.35 to 3.74 Å) and 7.2 Ba–Br (3.26 to 3.73 Å) bonds per nm², besides 3.6 Ba–Ba (3.80 to 3.97 Å) contacts, for the two new faces together.", "The remaining notes are on the crystal's structure and ground state.", "In r²SCAN+rVV10, a gap as narrow as this crystal's is often half the real one, or less."]}, "run_times": {"this_property": ["The learned potential PET-OMat, first guess at the structure, which DFT may not use (36 atoms): 14 s on 4 vCPUs (AMD EPYC).", "The learned potential PET-OMat, screening and relaxations of candidate slabs, 4 runs: from 56 s (at most 128 atoms, 1 face) to 7.2 min (at most 128 atoms, 13 faces) on 16 vCPUs, summing to 14 min.", "r²SCAN+rVV10 relaxation in a fixed cell, 8 runs (cell with vacuum): from 40 s (36 atoms, 9 k-points, 6 steps) to 2.6 min (108 atoms, 6 k-points, 4 steps) on 16 vCPUs, summing to 11 min.", "r²SCAN+rVV10 single point, 15 runs: from 13 s (36 atoms, 4 k-points, cell with vacuum) to 2.9 min (108 atoms, 8 k-points, cell with vacuum) on 16 vCPUs, summing to 16 min.", "r²SCAN+rVV10 single point with band energies, 6 runs: from 10 s (36 atoms, 24 k-points, bands at 1 k-point) to 8.8 min (108 atoms, 8 k-points, bands at 17 k-points, cell with vacuum) on 16 vCPUs, summing to 18 min.", "HSE06 single point with band energies (36 atoms, 4 k-points, bands at 5 k-points): 53 s on 32 vCPUs (Intel Xeon).", "HSE06 single point, 4 runs (4 k-points, cell with vacuum): from 61 s (36 atoms) to 8.3 min (72 atoms) on 16 vCPUs (Intel Xeon), summing to 19 min.", "Together these used 21 vCPU-hours.", "These runs were for 4 cuts of its faces together."]}}